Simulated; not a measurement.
{"property": "hyperfine couplings of a paramagnetic defect, as ESR and ENDOR would see them", "host": "wurtzite AlN", "formula": "AlN", "defect": "C on a site of N next to Hf on a site of Al", "symbol": "C_N–Hf_Al", "charge": -1, "spin_S": "1/2", "method": "Every coupling is calculated by DFT, and not measured, in the plane-wave PAW program VASP 6.6.1 (a patched build), with the tensors as in Szász, Hornos, Marsman and Gali (Phys. Rev. B 88, 075202). Each is under its method's name: the screened hybrid HSE06; DD-PBE0, an unscreened hybrid with a share of 1/ε∞ = 0.236 of exact exchange (with ε∞ from r²SCAN in our DFT code); the meta-GGA r²SCAN; or the GGA PBEsol. With less exact exchange a trapped carrier tends to spread further. The cell has 160 sites, on r²SCAN's lattice from our DFT code, with the Γ point alone, a cutoff of 400 eV and the PAW files Al_GW, C, Hf_sv and N. The starting structure and the spin came from an earlier search over sites, shapes and spins, in r²SCAN and HSE06 in our DFT code. HSE06 relaxed it at that spin, aiming at forces under 0.05 eV/Å. Each method was then made self-consistent at that one structure and spin, from HSE06's orbitals. To show the one k-point's error, which is probably smaller in the hybrids, PBEsol was also run on a 2×2×2 Monkhorst–Pack mesh. The contact term includes VASP's perturbative term for the core's polarisation at C and N, which VASP finds with a GGA's potential in every method. It leaves out the frozen core's polarisation at Al and Hf. No quadrupole coupling is given for Hf, as the field gradient there depends too much on the PAW file or on spin–orbit coupling. The calculation is scalar-relativistic, with no spin–orbit coupling, and so has no g shift and no orbital term. It has no vibrations either. Nuclear spins, moments and abundances are from EasySpin's table, after Stone (IAEA INDC(NDS)-0658 and 0650).", "lab_check": "Couplings of a host's own d metal, or of a guest like it, with spin in its d shell are hardly checked, and may be as poor as those of other transition metals. For transition-metal guests' own nuclei, the method missed its check against 28 measured couplings: HSE06's median error in a coupling's size was 39%, with 8 within 30%. DD-PBE0's was 39%, r²SCAN's 51% and PBEsol's 48%. Even the 16 d³ and d⁵ ions of V to Fe, which have little orbital moment, were all too small in size in HSE06, by 30 to 57%. The 5 d⁷ and d⁸ ions of Co, Ni and Cu, whose orbital term is left out, were all too large, by 15 to 216%. For nuclei other than transition-metal guests' own, the method passed its check against 73 measured couplings of 45 centres: HSE06's median error in a coupling's size was 7%, with 65 within 30%. DD-PBE0's was 7%, r²SCAN's 10% and PBEsol's 19%. HSE06's median error in 16 measured quadrupole couplings' sizes was 8%, and 58 of 71 centres had the point group of their source's model. Signs weren't checked, and many of the measured values were read from abstracts or from others' tables. Another 8 measured centres have no finished calculation.", "known_error": "In tests in HSE06 on a few centres, the largest coupling of the atom with the most spin changed by up to 7% in a cell twice as large (5 centres, in SiC, AlN, Si₃N₄ and HfO₂), by up to 3% with a higher cutoff and finer grids (9 centres), and by under 1% when relaxed further (10). In the first two of those tests, weaker couplings changed by up to 11% and 6%. All of those were at the Γ point. For five more centres in smaller cells of InGaZnO₄, In₂O₃ and ZnO, three of them at a mean-value point, the higher cutoff and finer grids changed none by over 4%. In narrower gaps the spin reaches further, and the errors are larger: for Se⁺ in Si, in PBEsol, 512 sites on a mesh changed the nearest Si's coupling by about 20%, and a weaker one by over a factor of two. Each PAW file was tested on a few small radicals or free ions, against all-electron X2C in PySCF in the same functional, with the coupling's operator by our own code. Each isotope below has VASP's error in a for the worst test with s-like spin, and for the worst with pure p or d spin, whose a comes from polarisation alone, where there was such a test. Those errors are percentages of the all-electron HSE06 value, and a positive one lies on the side away from zero. With p or d spin, much of r²SCAN's and PBEsol's difference from HSE06 in a is this error in the core's treatment, so b and the atoms' spins compare the functionals more fairly. The field gradients weren't tested in that way. Quadrupole couplings of B, Zn, Ga, Ge and In may be somewhat off. Searching 61 defects again, with three times the random moves, found a lower state at 7 of their 183 stable charges (4%).", "definitions": "Couplings are for H = S·A·I, with the state's whole spin S, and include the sign of the isotope's magnetic moment. The isotropic part a is the contact term. The axial part b is half of the dipolar principal value of largest size, so an axial tensor has a + 2b along its axis and a − b across it. At g = 2, 28.0 MHz splits a line by 1 mT. Vzz is the electric field gradient's principal value of largest size, and η is |Vxx − Vyy|/|Vzz|. In the methods other than HSE06, b and Vzz are from the principal values whose axes lie nearest to HSE06's. An atom's spin is the net spin, in electrons, of all the space that is nearer to it than to any other atom, so a vacancy's is shared among its neighbours. The parts by angular momentum are those within its PAW sphere, which misses much of a diffuse orbital and can take in some of a neighbour's. Places are in Å from the defect's middle. They and the axes are in the Cartesian frame of the primitive cell below. A small v is a vacancy.", "notes": ["Spin lies in the d shell of Hf. Except in high-spin d⁵ and octahedral d³, the missing orbital term can change its couplings by up to a factor of three, or even their sign.", "The quadrupole coupling of Al may be somewhat too small, through its PAW file."], "structure_in_HSE06": {"in_words": "One C lies on a 4-fold site of N, with 3 Al at 1.90 to 1.91 Å and 1 Hf at 2.05 Å. One Hf lies on a 4-fold site of Al, with 1 C at 2.05 Å and 3 N at 2.06 to 2.14 Å. Those two atoms are 2.05 Å apart.", "atoms_as_element_x_y_z_spin": ["C 0.06 0.03 1.02 0.02", "Hf -0.06 -0.03 -1.02 0.28", "Al 1.64 0.95 1.53 0.01", "Al -1.55 0.94 1.53 0.00", "Al 0.04 -1.81 1.53 0.00", "N 0.11 -1.98 -1.68 0.05", "N -1.66 1.09 -1.68 0.05", "N 1.72 0.99 -1.63 0.03"]}, "spin_on_all_atoms_by_element": {"HSE06": {"Al": 0.4, "C": 0.02, "Hf": 0.28, "N": 0.3}, "DD-PBE0": {"Al": 0.4, "C": 0.02, "Hf": 0.28, "N": 0.31}, "r²SCAN": {"Al": 0.4, "C": 0.02, "Hf": 0.27, "N": 0.32}, "PBEsol": {"Al": 0.42, "C": 0.02, "Hf": 0.22, "N": 0.35}, "PBEsol on the mesh": {"Al": 0.41, "C": 0.02, "Hf": 0.26, "N": 0.32}}, "isotopes": {"¹⁷⁷Hf": {"I": "7/2", "γ/2π_MHz/T": 1.728, "Q_barn": 3.37, "natural_abundance_percent": 18.6, "tests_on_radicals": {"with pure d spin": "none", "with s-like spin": {"all_electron_a_in_HSE06_MHz": 511, "VASP's_error_percent": {"HSE06": 10, "r²SCAN": 10, "PBEsol": 12}}, "VASP's_error_in_b_in_HSE06_percent": -7}}, "¹³C": {"I": "1/2", "γ/2π_MHz/T": 10.708, "natural_abundance_percent": 1.07, "tests_on_radicals": {"with s-like spin": {"all_electron_a_in_HSE06_MHz": 288, "VASP's_error_percent": {"HSE06": 1, "r²SCAN": 9, "PBEsol": 5}}, "with pure p spin": {"all_electron_a_in_HSE06_MHz": 83.2, "VASP's_error_percent": {"HSE06": 5, "r²SCAN": 40, "PBEsol": 19}}, "VASP's_error_in_b_in_HSE06_percent": 3}}, "¹⁴N": {"I": "1", "γ/2π_MHz/T": 3.078, "Q_barn": 0.02044, "natural_abundance_percent": 99.632, "tests_on_radicals": {"with s-like spin": {"all_electron_a_in_HSE06_MHz": 127, "VASP's_error_percent": {"HSE06": 2, "r²SCAN": 13, "PBEsol": 5}}, "with pure p spin": {"all_electron_a_in_HSE06_MHz": 26.2, "VASP's_error_percent": {"HSE06": 6, "r²SCAN": 67, "PBEsol": 22}}, "VASP's_error_in_b_in_HSE06_percent": 3}}, "²⁷Al": {"I": "5/2", "γ/2π_MHz/T": 11.103, "Q_barn": 0.1466, "natural_abundance_percent": 100.0, "tests_on_radicals": {"with s-like spin": {"all_electron_a_in_HSE06_MHz": 640, "VASP's_error_percent": {"HSE06": -1, "r²SCAN": -5, "PBEsol": 0}}, "with pure p spin": {"all_electron_a_in_HSE06_MHz": -118, "VASP's_error_percent": {"HSE06": 4, "r²SCAN": 11, "PBEsol": -4}}, "VASP's_error_in_b_in_HSE06_percent": 0}}}, "about_the_shells": "No symmetry was imposed on the runs. The approximate point group has those of the crystal's operations that keep the nearby atoms within 0.07 Å (0.2 Å in a flexible network, if its bonds match), and the main spins and their couplings within 15%, in HSE06 or on a mesh if one was run. Spins and tensors are averaged over it, since the supercell and its k-point often have less symmetry than the defect. Where they split like nuclei by more than that, the group found is too low. A shell is the nuclei of one element that lie about as far from the defect's middle and whose principal values match within about 5% of the largest, by symmetry or by chance. Its values are their mean, and its place, neighbours and axis are those of one of them. Only the defect's own atoms, those with the most spin and the most strongly coupled are given, and none that lies nearly as close to the defect's image in the next cell. The values are for one frozen structure, whose spin can be gathered on fewer atoms than ESR finds. A real centre that hops or tunnels between like distortions shows their average, and one on another of the host's sites may differ.", "approximate_point_group": "Cs", "shells": [{"nucleus": "¹⁷⁷Hf", "count": 1, "role": "the defect's own and the one with the most spin in HSE06", "place_Å": "-0.06 -0.03 -1.02", "neighbours": "1 C at 2.05 Å and 3 N at 2.06 to 2.14 Å", "spin_on_each_atom": {"HSE06": 0.277, "DD-PBE0": 0.275, "r²SCAN": 0.266, "PBEsol": 0.216, "PBEsol on the mesh": 0.255}, "spin_in_its_sphere_in_HSE06": {"s": 0.003, "p": 0.013, "d": 0.154}, "isotropic_a_MHz": {"HSE06": 89.0, "DD-PBE0": 88.4, "r²SCAN": 95.7, "PBEsol": 82.7, "PBEsol on the mesh": 80.6}, "axial_b_MHz": {"HSE06": 23.4, "DD-PBE0": 23.6, "r²SCAN": 22.3, "PBEsol": 19.0, "PBEsol on the mesh": 23.2}, "principal_values_in_HSE06_MHz": [136, 67.6, 63.5], "axis_of_b_in_HSE06": "0.85 0.49 -0.21"}, {"nucleus": "¹³C", "count": 1, "role": "the defect's own", "caution": "Some of these results are doubtful; see the notes after them.", "place_Å": "0.06 0.03 1.02", "from_the_nearest_atom_with_the_most_spin_Å": 2.05, "neighbours": "3 Al at 1.90 to 1.91 Å and 1 Hf at 2.05 Å", "spin_on_each_atom": {"HSE06": 0.019, "DD-PBE0": 0.019, "r²SCAN": 0.02, "PBEsol": 0.017, "PBEsol on the mesh": 0.019}, "spin_in_its_sphere_in_HSE06": {"s": 0.001}, "isotropic_a_MHz": {"HSE06": 6.27, "DD-PBE0": 6.41, "r²SCAN": 9.2, "PBEsol": 12.0, "PBEsol on the mesh": 4.25}, "core's_part_of_a_in_HSE06_MHz": 0.07, "axial_b_MHz": {"HSE06": 1.01, "DD-PBE0": 1.02, "r²SCAN": 1.19, "PBEsol": 0.8, "PBEsol on the mesh": 1.08}, "principal_values_in_HSE06_MHz": [8.29, 5.82, 4.71], "axis_of_b_in_HSE06": "0.72 0.41 0.56", "notes_on_the_results": {"caution": ["Between the one k-point and the mesh, PBEsol differs by over a third in this shell's largest hyperfine coupling, so every method is rough there."]}}, {"nucleus": "¹⁴N", "count": 1, "place_Å": "-3.13 -1.81 -1.63", "from_the_nearest_atom_with_the_most_spin_Å": 3.6, "neighbours": "4 Al at 1.85 to 1.91 Å", "spin_on_each_atom": {"HSE06": 0.068, "DD-PBE0": 0.068, "r²SCAN": 0.07, "PBEsol": 0.061, "PBEsol on the mesh": 0.066}, "spin_in_its_sphere_in_HSE06": {"s": 0.012, "p": 0.03}, "isotropic_a_MHz": {"HSE06": 39.0, "DD-PBE0": 39.2, "r²SCAN": 41.8, "PBEsol": 42.2, "PBEsol on the mesh": 35.9}, "core's_part_of_a_in_HSE06_MHz": -1.57, "axial_b_MHz": {"HSE06": 2.36, "DD-PBE0": 2.37, "r²SCAN": 2.48, "PBEsol": 1.9, "PBEsol on the mesh": 2.29}, "principal_values_in_HSE06_MHz": [43.7, 36.7, 36.5], "axis_of_b_in_HSE06": "0.80 0.46 0.39", "quadrupole_coupling_eQVzz/h_MHz": {"HSE06": -0.25, "DD-PBE0": -0.25, "r²SCAN": -0.22, "PBEsol": -0.09, "PBEsol on the mesh": -0.2}, "η_in_HSE06": 0.51}, {"nucleus": "²⁷Al", "count": 2, "place_Å": "-3.01 -0.03 -0.96", "from_the_nearest_atom_with_the_most_spin_Å": 2.95, "neighbours": "4 N at 1.90 to 1.94 Å", "spin_on_each_atom": {"HSE06": 0.15, "DD-PBE0": 0.15, "r²SCAN": 0.146, "PBEsol": 0.124, "PBEsol on the mesh": 0.142}, "spin_in_its_sphere_in_HSE06": {"s": 0.002, "p": 0.019, "d": 0.017}, "isotropic_a_MHz": {"HSE06": 17.9, "DD-PBE0": 18.7, "r²SCAN": 22.3, "PBEsol": 31.1, "PBEsol on the mesh": 26.7}, "axial_b_MHz": {"HSE06": 10.2, "DD-PBE0": 10.3, "r²SCAN": 10.1, "PBEsol": 8.42, "PBEsol on the mesh": 10.2}, "principal_values_in_HSE06_MHz": [38.4, 7.78, 7.55], "axis_of_b_in_HSE06": "0.86 -0.43 0.27", "quadrupole_coupling_eQVzz/h_MHz": {"HSE06": -1.78, "DD-PBE0": -1.77, "r²SCAN": -1.64, "PBEsol": -1.8, "PBEsol on the mesh": -1.64}, "η_in_HSE06": 0.17}, {"nucleus": "²⁷Al", "count": 1, "place_Å": "-4.64 -2.68 -0.99", "from_the_nearest_atom_with_the_most_spin_Å": 5.29, "neighbours": "4 N at 1.85 to 1.91 Å", "spin_on_each_atom": {"HSE06": 0.012, "DD-PBE0": 0.012, "r²SCAN": 0.013, "PBEsol": 0.013, "PBEsol on the mesh": 0.013}, "spin_in_its_sphere_in_HSE06": {"s": 0.003, "p": 0.003, "d": 0.001}, "isotropic_a_MHz": {"PBEsol": 42.4, "PBEsol on the mesh": 29.2}, "axial_b_MHz": {"HSE06": 1.57, "DD-PBE0": 1.58, "r²SCAN": 1.62, "PBEsol": 1.3, "PBEsol on the mesh": 1.6}, "principal_values_in_HSE06_MHz": [35.6, 31.1, 30.7], "axis_of_b_in_HSE06": "-0.53 -0.30 0.79", "quadrupole_coupling_eQVzz/h_MHz": {"HSE06": 2.43, "DD-PBE0": 2.44, "r²SCAN": 2.35, "PBEsol": 2.24, "PBEsol on the mesh": 2.32}, "η_in_HSE06": 0.84}, {"nucleus": "²⁷Al", "count": 1, "place_Å": "1.64 0.95 1.53", "from_the_nearest_atom_with_the_most_spin_Å": 3.22, "neighbours": "1 C at 1.90 Å and 3 N at 1.90 to 1.91 Å", "spin_on_each_atom": {"HSE06": 0.006, "DD-PBE0": 0.006, "r²SCAN": 0.007, "PBEsol": 0.006, "PBEsol on the mesh": 0.006}, "spin_in_its_sphere_in_HSE06": {"s": 0.003, "p": 0.002}, "isotropic_a_MHz": {"HSE06": 28.1, "DD-PBE0": 28.3, "r²SCAN": 30.2, "PBEsol": 30.9, "PBEsol on the mesh": 28.5}, "axial_b_MHz": {"HSE06": 0.87, "DD-PBE0": 0.87, "r²SCAN": 0.92, "PBEsol": 0.43, "PBEsol on the mesh": 0.82}, "principal_values_in_HSE06_MHz": [29.9, 27.3, 27.2], "axis_of_b_in_HSE06": "0.81 0.47 0.35", "quadrupole_coupling_eQVzz/h_MHz": {"HSE06": -7.27, "DD-PBE0": -7.27, "r²SCAN": -7.05, "PBEsol": -6.41, "PBEsol on the mesh": -6.7}, "η_in_HSE06": 0.11}, {"nucleus": "²⁷Al", "count": 2, "place_Å": "-4.63 0.93 1.51", "from_the_nearest_atom_with_the_most_spin_Å": 5.32, "neighbours": "4 N at 1.85 to 1.90 Å", "spin_on_each_atom": {"HSE06": 0.007, "DD-PBE0": 0.007, "r²SCAN": 0.007, "PBEsol": 0.008, "PBEsol on the mesh": 0.008}, "spin_in_its_sphere_in_HSE06": {"s": 0.003, "p": 0.002, "d": 0.001}, "isotropic_a_MHz": {"HSE06": 23.8, "DD-PBE0": 24.0, "r²SCAN": 26.0, "PBEsol": 31.1, "PBEsol on the mesh": 25.8}, "axial_b_MHz": {"HSE06": 1.04, "DD-PBE0": 1.05, "r²SCAN": 1.07, "PBEsol": 0.77, "PBEsol on the mesh": 1.08}, "principal_values_in_HSE06_MHz": [25.9, 22.8, 22.7], "axis_of_b_in_HSE06": "0.84 -0.54 -0.08", "quadrupole_coupling_eQVzz/h_MHz": {"HSE06": 3.01, "DD-PBE0": 3.01, "r²SCAN": 2.93, "PBEsol": 2.78, "PBEsol on the mesh": 2.88}, "η_in_HSE06": 0.98}, {"nucleus": "²⁷Al", "count": 2, "place_Å": "-1.54 2.80 -0.98", "from_the_nearest_atom_with_the_most_spin_Å": 3.2, "neighbours": "4 N at 1.85 to 1.90 Å", "spin_on_each_atom": {"HSE06": 0.008, "DD-PBE0": 0.008, "r²SCAN": 0.008, "PBEsol": 0.009, "PBEsol on the mesh": 0.009}, "spin_in_its_sphere_in_HSE06": {"s": 0.003, "p": 0.002, "d": 0.001}, "isotropic_a_MHz": {"PBEsol": 29.0, "PBEsol on the mesh": 20.5}, "axial_b_MHz": {"HSE06": 1.12, "DD-PBE0": 1.13, "r²SCAN": 1.1, "PBEsol": 0.9, "PBEsol on the mesh": 1.08}, "principal_values_in_HSE06_MHz": [24.3, 21.2, 20.7], "axis_of_b_in_HSE06": "-0.11 0.64 0.76", "quadrupole_coupling_eQVzz/h_MHz": {"HSE06": 2.29, "DD-PBE0": 2.29, "r²SCAN": 2.21, "PBEsol": 2.12, "PBEsol on the mesh": 2.16}, "η_in_HSE06": 0.54}], "agreement_between_methods": {"about": "Each is against HSE06. The overlap is 1 − Σ|s − s′|/Σ(|s| + |s′|) over all atoms, and is 1 where their spins are the same. The counts and the mean are over the shells above that have a principal value of 5 MHz or more in HSE06, and the mean is of the changes' sizes, in the principal value whose axis lies nearest to that of HSE06's largest. DD-PBE0 has nearly HSE06's share of exact exchange in this host, so their agreement is little test.", "DD-PBE0": {"overlap_of_the_atoms'_spins": 1.0, "shells_with_the_same_sign_of_a": "8 of 8", "same_strongest_shell": true, "mean_change_in_the_largest_principal_value_percent": 1}, "r²SCAN": {"overlap_of_the_atoms'_spins": 0.98, "shells_with_the_same_sign_of_a": "8 of 8", "same_strongest_shell": true, "mean_change_in_the_largest_principal_value_percent": 10}, "PBEsol": {"overlap_of_the_atoms'_spins": 0.86, "shells_with_the_same_sign_of_a": "8 of 8", "same_strongest_shell": true, "mean_change_in_the_largest_principal_value_percent": 24}}, "host_crystal": {"space_group": "P6_3mc", "primitive_cell_Å": ["3.1071 0.0000 0.0000", "-1.5536 2.6908 0.0000", "0.0000 0.0000 4.9789"], "supercell_matrix": [[-4, 0, 0], [1, -2, 2], [2, 5, 0]], "nearest_image_Å": 12.4}, "run_times": ["a rough start in PBEsol or PBEsol+U, an HSE06 relaxation, and the couplings in HSE06 and then in the three other methods, and in PBEsol on a mesh, in VASP (160 atoms): 2,522 s on 16 vCPUs (Intel Xeon)."]}